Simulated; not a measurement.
{"formula": "Sr2GeS4", "space_group": "P2_1/m", "property": "Raman spectrum", "method": {"name": "harmonic modes at Γ, from force constants by displacements in r²SCAN+rVV10, and Born charges and Raman tensors by perturbation theory in r²SCAN, with Placzek's formula for a powder's areas at 532 nm and 300 K, off resonance", "program": "The DFT code, with our own scripts for the modes, their symmetries and their areas", "known_error": "In our tests on 40 insulators, half of 110 measured Raman lines were met within 1.4%, and nine in ten within 7%; none of those crystals had an imaginary mode at Γ."}, "notes": ["Strongest means of largest area. Widths aren't calculated, and a narrow line may stand taller.", "Only a few kinds of bond are examined in naming a mode's motion, so it may also stretch others.", "The remaining notes are on the crystal's structure and ground state.", "The gap in r²SCAN+rVV10 is typically 20 to 30% too narrow, by our tests."], "caution": "Some of these results are doubtful; see the notes after them.", "values": {"lines_allowed_by_symmetry": 21, "strongest_line_cm-1": null, "strongest_line_percent_of_area": null, "strongest_line_efficiency_1e-9_per_cm_per_sr": null, "total_efficiency_1e-9_per_cm_per_sr": null, "lines": [{"frequency_cm-1": 32, "symmetry": "Bg", "area_percent_of_strongest": null, "kinetic_energy_and_motion": "Sr 66%, S 34%"}, {"frequency_cm-1": 75, "symmetry": "Ag", "area_percent_of_strongest": null, "kinetic_energy_and_motion": "Sr 69%, S 19%"}, {"frequency_cm-1": 79, "symmetry": "Bg", "area_percent_of_strongest": null, "kinetic_energy_and_motion": "Sr 83%"}, {"frequency_cm-1": 84, "symmetry": "Bg", "area_percent_of_strongest": null, "kinetic_energy_and_motion": "S 55%, Ge 38%; shifts GeS₄ groups"}, {"frequency_cm-1": 89, "symmetry": "Ag", "area_percent_of_strongest": null, "kinetic_energy_and_motion": "Sr 50%, Ge 27%, S 23%"}, {"frequency_cm-1": 98, "symmetry": "Ag", "area_percent_of_strongest": null, "kinetic_energy_and_motion": "Sr 84%"}, {"frequency_cm-1": 106, "symmetry": "Bg", "area_percent_of_strongest": null, "kinetic_energy_and_motion": "S 64%, Sr 26%"}, {"frequency_cm-1": 115, "symmetry": "Ag", "area_percent_of_strongest": null, "kinetic_energy_and_motion": "Sr 75%, S 16%"}, {"frequency_cm-1": 129, "symmetry": "Ag", "area_percent_of_strongest": null, "kinetic_energy_and_motion": "Ge 37%, S 32%, Sr 31%; shifts GeS₄ groups"}, {"frequency_cm-1": 148, "symmetry": "Bg", "area_percent_of_strongest": null, "kinetic_energy_and_motion": "S 83%; turns GeS₄ groups"}, {"frequency_cm-1": 150, "symmetry": "Ag", "area_percent_of_strongest": null, "kinetic_energy_and_motion": "Sr 50%, S 28%, Ge 22%"}, {"frequency_cm-1": 165, "symmetry": "Ag", "area_percent_of_strongest": null, "kinetic_energy_and_motion": "S 80%, Sr 19%; turns GeS₄ groups"}, {"frequency_cm-1": 191, "symmetry": "Bg", "area_percent_of_strongest": null, "kinetic_energy_and_motion": "S 89%; bends GeS₄ groups"}, {"frequency_cm-1": 201, "symmetry": "Ag", "area_percent_of_strongest": null, "kinetic_energy_and_motion": "S 85%; bends GeS₄ groups"}, {"frequency_cm-1": 207, "symmetry": "Bg", "area_percent_of_strongest": null, "kinetic_energy_and_motion": "S 95%; bends GeS₄ groups"}, {"frequency_cm-1": 250, "symmetry": "Ag", "area_percent_of_strongest": null, "kinetic_energy_and_motion": "S 87%; bends GeS₄ groups"}, {"frequency_cm-1": 261, "symmetry": "Ag", "area_percent_of_strongest": null, "kinetic_energy_and_motion": "S 82%; bends GeS₄ groups"}, {"frequency_cm-1": 379, "symmetry": "Ag", "area_percent_of_strongest": null, "kinetic_energy_and_motion": "S 93%; stretches Ge–S"}, {"frequency_cm-1": 395, "symmetry": "Bg", "area_percent_of_strongest": null, "kinetic_energy_and_motion": "S 66%, Ge 34%; stretches Ge–S antisymmetrically"}, {"frequency_cm-1": 396, "symmetry": "Ag", "area_percent_of_strongest": null, "kinetic_energy_and_motion": "S 70%, Ge 30%; stretches Ge–S antisymmetrically"}, {"frequency_cm-1": 414, "symmetry": "Ag", "area_percent_of_strongest": null, "kinetic_energy_and_motion": "S 71%, Ge 28%; stretches Ge–S antisymmetrically"}], "optical_modes_by_where_symmetry_allows_them": {"Raman": "13Ag + 8Bg", "infrared": "7Au + 11Bu"}, "mean_electronic_permittivity": 4.63}, "structure": {"cell": {"a": 6.69, "b": 6.666, "c": 8.205, "beta": 108.2}, "sites": [["Sr", "2e", 0.2213, 0.25, 0.0534], ["Sr", "2e", 0.2671, 0.25, 0.5676], ["Ge", "2e", 0.7745, 0.25, 0.2002], ["S", "2e", 0.5814, 0.25, 0.375], ["S", "2e", 0.5991, 0.25, 0.9236], ["S", "4f", 0.0048, 0.0048, 0.7395]], "relaxed_in": "r²SCAN+rVV10", "starting_structure": "a calculated one from the Materials Project"}, "ground_state": {"method": "r²SCAN+rVV10", "program": "dft", "energy_above_hull_meV_per_atom": 0, "magnetic_order": "none"}, "notes_on_the_results": {"notes": ["Its lines under 50 cm⁻¹ aren't counted among the strongest, in the shares or in the efficiencies. They lie close to the laser's own line, and their areas go nearly as the inverse square of an unsure frequency. As calculated, and in percent of the strongest line above 50 cm⁻¹, the area is 56 at 32 cm⁻¹.", "By the unsettled areas, the line of largest area above 50 cm⁻¹, at 379 cm⁻¹ and of symmetry Ag, has an efficiency of 670 × 10⁻⁹ per cm and steradian, and 35% of the area of all the lines above 50 cm⁻¹. Together, they have 1890 × 10⁻⁹ per cm and steradian.", "No strongest line or area counts as a value, since the structure is unstable as calculated.", "In the vibration at 379 cm⁻¹, with the largest move of an atom taken as 0.1 Å, the first-order changes of length include +0.02 to +0.12 Å for Ge–S (2.20 to 2.21 Å long) and −0.10 to +0.01 Å for Sr–S (2.97 to 3.53 Å long, and changing most at 3.07).", "For the three strongest lines above 50 cm⁻¹ by the unsettled areas, the sites with at least 15% of the kinetic energy are: S2 (58%) and S1 (21%) in the Ag line at 379 cm⁻¹; S3 (66%) and Ge (28%) in the Ag line at 414 cm⁻¹; S3 (78%) in the Ag line at 261 cm⁻¹. An element's sites are numbered in the structure's order.", "With a least direct gap of only 2.81 eV in r²SCAN+rVV10, the Raman strengths are rough, and in our test a gap of 1.2 eV gave ZnO the wrong strongest line. They grow fast as a gap narrows, so any error in the gap shows in them, and a laser of 2.33 eV that is near the real gap, or above it, gives other strengths, by resonance.", "An imaginary frequency means that in r²SCAN+rVV10 the crystal would distort along that vibration. Moving the atoms along the vibration at 43i cm⁻¹ would lower the space group to P2_1.", "An imaginary mode, Au at 43i cm⁻¹, isn't Raman-active, and so isn't among the lines.", "Its harmonic spectrum, by frozen waves, has a mode of 43i cm⁻¹ at Γ, so the crystal may distort at 0 K, and all of this is for the undistorted structure."]}, "run_times": {"this_property": ["r²SCAN+rVV10 finite-difference Γ-point phonons with their ground state (14 atoms, 48 k-points): 97 s on 16 vCPUs (AMD EPYC).", "r²SCAN DFPT permittivity and Born charges with their ground state (14 atoms, 48 k-points, further k-points of its own for the field's response): 23 s on 16 vCPUs (AMD EPYC).", "r²SCAN DFPT Raman tensors and χ⁽²⁾ with their ground state (14 atoms, 48 k-points, further k-points of its own for the field's response): 4.6 min on 16 vCPUs (AMD EPYC).", "Together these used 1.8 vCPU-hours."]}}